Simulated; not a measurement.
{"formula": "Ni2SnTe3", "space_group": "P-3m1", "property": "band gap", "method": {"name": "HSE06, without phonons or spin–orbit coupling", "program": "dft", "known_error": "In our tests HSE06 closed several narrow gaps, of up to 0.3 eV, and an optical one of 0.75 eV. A zero can also be false where the real crystal has a lower symmetry."}, "notes": ["The calculation keeps the crystal's symmetry, so it could miss a gap that needs orbitals or charges to order, or atoms to pair."], "values": {"band_gap_eV": 0.0, "band_gap_with_spin_orbit_eV": null}, "structure": {"cell": {"a": 7.64, "c": 5.301}, "sites": [["Ni", "1a", 0, 0, 0], ["Ni", "3e", 0.5, 0, 0], ["Sn", "2d", "1/3", "2/3", 0.2758], ["Te", "6i", 0.1714, 0.8286, 0.7588]], "relaxed_in": "r²SCAN+rVV10", "starting_structure": "a calculated one from the Alexandria database"}, "ground_state": {"method": "r²SCAN+rVV10", "program": "dft", "energy_above_hull_meV_per_atom": 45, "band_gap_eV": 0.0, "band_gap_with_spin_orbit_eV": 0.0, "magnetic_order": "none"}, "notes_on_the_results": {"notes": ["HSE06 with spin–orbit coupling wasn't run, since so plain a metal would have no gap with it either."]}, "run_times": {"this_property": ["HSE06 single point with band energies (12 atoms, 60 k-points, bands at 10 k-points): 51 s on 16 vCPUs (AMD EPYC).", "HSE06 single point (12 atoms, 60 k-points): 27 s on 16 vCPUs (AMD EPYC).", "Together these used 21 vCPU-minutes."]}}